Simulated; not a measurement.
{"formula": "TiTaNb2C4", "space_group": "P2/m", "property": "optical response and colour of a metal", "method": {"name": "r²SCAN", "program": "dft", "known_error": "In our tests on 21 metals, its reflectance near 633 nm missed the measured one by 4 percentage points in the median, but by 19 to 28 in copper, TiN and AuAl₂, and in an earlier test by 38 in VN."}, "notes": ["The spectrum is that of independent particles, without local fields or spin–orbit coupling. The free electrons' damping isn't calculated, but taken as 0.1 eV. The transitions between bands are smeared by 0.1 eV, and their lifetimes, which would smooth peaks and dips, are left out.", "A reflectance is a flat surface's at normal incidence, and the colour is that of its mirror reflection in daylight. They and ε are means over polarisations. The film is free-standing and has that mean ε, and the sunlight is AM1.5G. The sphere is far smaller than the wavelength, and a value for a range is a mean over photon energy. The dip is the lowest clear local minimum from 390 to 750 nm, and its place is only rough.", "The lowest plasmon is taken as the first energy at which ε₁ rises through zero with an ε₂ under 2, or under 5 if that zero is sharp. The strongest peak of energy loss can lie far higher. Over 8 eV ε₁ often grazes zero, so the plasmon can be many eV wide, and another zero could have counted. Its energy hasn't been tested against measurement."], "structure": {"cell": {"a": 5.435, "b": 3.139, "c": 5.445, "beta": 109.38}, "sites": [["Ti", "1a", 0, 0, 0], ["Ta", "1e", 0.5, 0.5, 0], ["Nb", "1f", 0, 0.5, 0.5], ["Nb", "1g", 0.5, 0, 0.5], ["C", "2m", 0.2499, 0, 0.7549], ["C", "2n", 0.2468, 0.5, 0.2445]], "relaxed_in": "r²SCAN", "starting_structure": "a calculated one from the Alexandria database"}, "values": {"unscreened_plasma_energy_of_free_electrons_eV": 6.49, "least_unscreened_plasma_energy_over_polarisations_eV": 6.26, "polarisation_of_plasmon_and_onset": "none, as they are those of the mean ε", "lowest_plasmon_eV": 23.12, "interband_onset_eV": null, "reflectance_percent": {"450 nm": 33, "550 nm": 35, "633 nm": 42, "650 nm": 43}, "permittivity_at_633_nm": {"ε1": -0.24, "ε2": 9.8}, "dip_in_reflectance": {"wavelength_nm": 490, "reflectance_percent": 33}, "interband_ε2": {"0.5 eV": 40, "0.75 eV": 17, "1 eV": 9.6, "1.25 eV": 8.3, "1.5 eV": 8.5, "2 eV": 9.1, "3 eV": 9.0, "5 eV": 12}, "plasmonic_quality_−ε1/ε2_at_633_nm": 0.02, "colour_CIELAB": {"L*": 67, "a*": 6, "b*": 4, "C*": 7}, "sunlight_absorbed_by_an_opaque_piece_percent": 42, "daylight_through_a_10_nm_film_percent": 45, "width_of_hyperbolic_range_eV": 0.0, "absorption_of_a_small_sphere_in_water_um2_per_um3": {"400 to 700 nm": 17, "700 to 1350 nm": 8.9}, "mean_interband_ε2_from_800_to_2500_nm": 14}, "ground_state": {"method": "r²SCAN", "program": "dft", "energy_above_hull_meV_per_atom": 6, "magnetic_order": "none"}, "notes_on_the_results": {"notes": ["The free electrons' plasma energy is 6.49 eV (6.6 along b, 6.6 along a and 6.3 perpendicular to the ab plane). The mean ε₁ first rises through zero at 1.99 eV, but with an ε₂ of 9.7 that is too damped to count as a plasmon. The lowest zero that is sharp, or has little loss, is the plasmon at 23.12 eV.", "Up to 8 eV, the mean ε₂ of the transitions between bands has a local peak of 18 at 3.7 eV. It is already over 1 at 0.3 eV, the lowest energy that is looked at, so no onset is given. A clear window, in which it stays under 1 just above the plasmon, is looked for only where the plasmon lies under 5 eV.", "Between 0.5 and 5 eV, a small sphere of it in water absorbs with its most prominent peak at 2.12 eV, where its cross-section for each volume is 20 μm² per μm³ and ε is 0.86 + 9.1i for the polarisation that absorbs most. By 5 eV that cross-section has risen further, to 41. The sphere's plasmon needs ε₁ near −3.5 and a small ε₂.", "From 6.20 eV to 6.26 eV, ε₁ is negative for one polarisation and positive for another. But to count as hyperbolic it has to be larger in size than ε₂ in both, and no such range is 0.05 eV wide. Within that stretch it comes nearest at 6.24 eV, where ε is −0.14 + 11i at 53° from c and 0.13 + 11i at 33° from a."]}, "run_times": {"this_property": ["r²SCAN single point with independent-particle optics (8 atoms, 686 k-points, 85 bands, k·p interpolation between the k-points): 1.9 min on 4 vCPUs (AMD EPYC)."]}}